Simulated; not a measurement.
{"formula": "Sc4Co2RhGa", "space_group": "R-3m", "property": "magnetic ground state among collinear orders", "method": {"name": "r²SCAN", "program": "dft", "known_error": "On metals of V to Ni other than oxides and halides in our tests, it told rightly whether a magnet has a net moment or is an antiferromagnet in 82 of 96, made strong magnets' net moments 14% too large on average, and gave moments to 13 of 22 that have no magnetic order. Its competing phases and elements may have used any of our builds. Put on one zero, their energies agreed within 0.13 meV per atom in nine of ten, but about one magnetic run in fifty ended in another state."}, "notes": ["The moments are spins alone, and a site's is that within a sphere whose radius is about 0.4 of its atom's shortest bond.", "A label such as Sc1 counts that element's sites, in the structure's order.", "r²SCAN puts the magnetic metals Cr, Fe and Co too low in energy beside many of their compounds, so one that has been made can seem unstable, most of all where that element is among its competing phases.", "Plain r²SCAN's moments in the antiferromagnetic metals that we tested were about right where the measured ones are large, but 1 to 2 μB too high where those are about 2 μB or less. Plain r²SCAN also gives moments, small or large, to many metals that have no magnetic order."], "caution": "Some of these results are doubtful; see the notes after them.", "values": {"magnetic_order": "antiferromagnetic", "kind_of_order_is_decided_in_this_method": true, "net_moment_μB_per_formula_unit": 0.0, "site_moments_μB": {"Sc1": [0.12, -0.12], "Sc2": [0.18, -0.18], "Co": [1.53, -1.53], "Rh": [0.29, -0.29]}, "list_of_orders": [{"order": "the ground state's order (spins opposed in all of the Co–Co pairs at 4.50 Å and none at 4.64 Å)", "energy_meV_per_magnetic_atom": -45}, {"order": "spins opposed in 1/3 of the Co–Co pairs at 4.50 Å and 2/3 at 4.64 Å", "energy_meV_per_magnetic_atom": -36}, {"order": "parallel spins", "energy_meV_per_magnetic_atom": 0}, {"order": "spins opposed in 2/3 of the Co–Co pairs at 4.50 Å and 2/3 at 4.64 Å", "energy_meV_per_magnetic_atom": 19.9}]}, "structure": {"cell": {"a": 4.562, "c": 22.425}, "sites": [["Sc", "6c", 0, 0, 0.1215], ["Sc", "6c", 0, 0, 0.3725], ["Co", "6c", 0, 0, 0.2481], ["Rh", "3a", 0, 0, 0], ["Ga", "3b", 0, 0, 0.5]], "relaxed_in": "r²SCAN", "starting_structure": "a calculated one from the Alexandria database"}, "ground_state": {"method": "r²SCAN", "program": "dft", "energy_above_hull_meV_per_atom": 17}, "notes_on_the_results": {"notes": ["By their coarse meshes of k-points, the list's energies can be several meV off.", "Spins are opposed in all of the Co–Co pairs at 4.50 Å and in none at 4.56 Å. The spins form (001) layers 3.6 to 3.8 Å apart, two up and two down.", "This is the lowest state found from nine collinear starts. The list's distances and energies, per Co, are from rougher runs with fewer k-points, on the structure relaxed from parallel spins. With the full k-points, and relaxed only where that promised a gain, this state lies 43 meV per Co below parallel spins. Relaxing this order promised next to no gain, so its structure is the one to which the parallel start relaxed. The list leaves out further states, from +57 up."]}}